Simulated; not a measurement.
{"formula": "LaRhIrGe2", "space_group": "P4/nmm", "property": "plasma frequency and Fermi velocity", "method": {"name": "r²SCAN", "program": "The DFT code and BoltzTraP2 26.3.1", "known_error": "In our tests on 28 metals, its plasma frequencies missed the measured ones by 13% in the median and were mostly too high, most of all in the magnets Fe and FeSn, at 1.7 and 2.6 times the measured."}, "notes": ["BoltzTraP2 interpolated the bands from 276 irreducible k-points. The sums over the Fermi surface are at 300 K, without spin–orbit coupling. The plasma frequency is Drude's, unscreened. All electrons are taken to have one mean free path λ, which isn't calculated. Correlations that make electrons heavier are left out."], "values": {"plasma_frequency_eV": 3.86, "rms_fermi_velocity_1e5_m_per_s": 4.29, "resistivity_times_mean_free_path_1e-16_ohm_m2": 15.2, "lowest_plasma_frequency_eV": 2.2, "highest_plasma_frequency_eV": 4.47, "resistivity_times_mean_free_path_along_best_axis_1e-16_ohm_m2": 11.9, "resistivity_times_mean_free_path_along_worst_axis_1e-16_ohm_m2": 35.4}, "structure": {"origin_choice": 2, "cell": {"a": 4.312, "c": 10.061}, "sites": [["La", "2c", 0.25, 0.25, 0.2562], ["Rh", "2a", 0.75, 0.25, 0], ["Ir", "2c", 0.25, 0.25, 0.6274], ["Ge", "2b", 0.75, 0.25, 0.5], ["Ge", "2c", 0.25, 0.25, 0.8729]], "relaxed_in": "r²SCAN", "starting_structure": "a calculated one from the Open Quantum Materials Database"}, "ground_state": {"method": "r²SCAN", "program": "dft", "energy_above_hull_meV_per_atom": 0, "magnetic_order": "none"}, "notes_on_the_results": {"notes": ["The plasma frequency is 4.47 eV in the ab plane and 2.20 along c, with a root mean square of 3.86. On their own k-mesh, these sums have 0.58 states per eV and atom at the Fermi level.", "The resistivity times λ is 11.9 × 10⁻¹⁶ Ω m² in the ab plane and 35.4 along c, with a harmonic mean of 15.2."]}, "run_times": {"this_property": ["r²SCAN single point with band energies (10 atoms, 256 k-points, bands at 50 k-points): 17 s on 4 vCPUs (AMD EPYC).", "r²SCAN single point with band energies, 4 runs (10 atoms, 256 k-points): from 12 s (bands at 126 k-points) to 21 s (bands at 320 k-points) on 16 vCPUs (AMD EPYC), summing to 66 s.", "BoltzTraP2, band interpolation and Boltzmann transport, 3 runs (10 atoms, 9 bands): from 4 s (50 irreducible k-points) to 5 s (126 irreducible k-points) on 4 vCPUs (AMD EPYC), summing to 13 s.", "Together these used 20 vCPU-minutes."]}}